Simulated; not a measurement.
{"formula": "Fe3Br8", "space_group": "C2/m", "property": "band gap", "method": {"name": "HSE06, without phonons or spin–orbit coupling", "program": "dft", "known_error": "In our tests on 44 magnetic insulators of 3d metals, HSE06 missed the measured gap, mostly an edge of absorption, by 0.7 eV on average, and was usually too wide."}, "notes": ["Whether the gap is direct is judged in the zone of the magnetic cell, which is twice as large as the crystal's primitive cell and folds its bands.", "Excitations within a partly filled d shell can absorb light far below this gap.", "The remaining notes are on the crystal's structure and ground state.", "r²SCAN+U+rVV10 can choose the wrong magnetic order, or give one to a crystal that really has none."], "values": {"band_gap_eV": 2.72, "gap_type": "indirect, but nearly direct", "least_direct_gap_eV": 2.74, "sizes_of_the_largest_moments_within_atomic_spheres_μB": {"Fe": 3.88, "Br": 0.18}}, "structure": {"cell": {"a": 13.246, "b": 7.871, "c": 6.277, "beta": 87.53}, "sites": [["Fe", "2a", 0, 0, 0], ["Fe", "4i", 0.1717, 0, 0.3767], ["Br", "4i", 0.1681, 0, 0.7558], ["Br", "4i", 0.3388, 0, 0.2649], ["Br", "8j", 0.0816, 0.2346, 0.2373]], "relaxed_in": "r²SCAN+U+rVV10 (U = 2.5 eV on Fe)", "starting_structure": "a calculated one from the Open Quantum Materials Database"}, "ground_state": {"method": "r²SCAN+U+rVV10", "program": "dft", "energy_above_hull_meV_per_atom": 45, "band_gap_eV": 1.98, "magnetic_order": "antiferromagnetic"}, "run_times": {"this_property": ["HSE06 single point with band energies (22 atoms, 16 k-points, bands at 6 k-points, spin-polarised): 96 s on 32 vCPUs (AMD EPYC)."]}}